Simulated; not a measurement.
{"formula": "LaRh2In", "space_group": "P4/mmm", "property": "orbital make-up of the electronic states", "method": {"name": "r²SCAN, with Löwdin's projections of the states", "program": "our DFT code", "known_error": "In our tests on 61 crystals, our DFT code and VASP agreed within 0.05 eV on a centre and 1 point on a share nine times in ten, but another choice of orbitals often changes a share by 10 to 60% of itself, and typically moves a centre by 0.1 eV, or by 0.3 for an early metal's d and 0.7 for a metal's p."}, "notes": ["Our DFT code projects the states on free atoms' orbitals, made orthogonal by Löwdin's method, and our own script averages over energy, so counts and shares are approximate.", "A shell's centre is the mean energy of the middle 80% of its filled states, over all its element's atoms, and its marks are the means around their 10% and 90% points. Its count includes its share of the bonds, so a formally empty shell has one too.", "Energies are from the Fermi level, and states are counted down to −12 eV, or −17 for La 5d, In 5s and In 5p. A shell may have gaps between its marks, so its centre is a mean and needn't be a level. Weight in a distant band can pull a mark far out, and the centre too.", "Densities of states are of both spins, and are converged to about 5%, except beside narrow peaks and in dips. Those at the Fermi level are averaged over about 0.1 eV, so beside a steep edge they take in its tail.", "The rest of the states lies in shells that aren't named, such as most elements' outer s, or in no orbital, as between the atoms. Most metals' empty p shells aren't projected on, so their neighbours' counts and shares take in part of that weight.", "The d shell of La is wide enough to take in part of the neighbours' states, so its weight in the filled states and at the Fermi level can be too high.", "The f shell of La is empty in the free atom, so its count is mixed in from other states, and its weight in the filled states and at the Fermi level depends much on the projection.", "These states are calculated without spin–orbit coupling, which would split In 5p."], "values": {"filled_shells": {"La 5d": {"electrons_per_atom": 2.2, "centre_eV": -3.29, "lower_mark_eV": -5.7, "upper_mark_eV": -1.5}, "La 4f": {"electrons_per_atom": 0.3, "centre_eV": -2.39, "lower_mark_eV": -3.6, "upper_mark_eV": -1.2}, "Rh 4d": {"electrons_per_atom": 8.4, "centre_eV": -2.55, "lower_mark_eV": -3.8, "upper_mark_eV": -1.5}, "In 5s": {"electrons_per_atom": 1.1, "centre_eV": -6.48, "lower_mark_eV": -7.6, "upper_mark_eV": -3.3}, "In 5p": {"electrons_per_atom": 2.0, "centre_eV": -3.13, "lower_mark_eV": -7.1, "upper_mark_eV": -0.9}}, "states_at_the_fermi_level_per_eV_per_atom": 0.23, "mean_states_per_eV_per_atom_in_ranges_from_the_fermi_level": {"−1.5 to 0 eV": 0.41, "−0.3 to 0 eV": 0.18, "0 to 0.3 eV": 0.37, "0 to 1.5 eV": 0.61}, "shares_at_the_fermi_level_percent": {"Rh 4d": 35, "In 5p": 25, "La 5d": 14, "In 5s": 11, "La 4f": 3, "the rest": 12}, "states_at_the_fermi_level_per_eV_per_atom_of_its_element": {"La 5d": 0.12, "La 4f": 0.025, "Rh 4d": 0.16, "In 5s": 0.1, "In 5p": 0.23}}, "structure": {"cell": {"a": 4.617, "c": 3.642}, "sites": [["La", "1a", 0, 0, 0], ["Rh", "2e", 0, 0.5, 0.5], ["In", "1c", 0.5, 0.5, 0]], "relaxed_in": "r²SCAN", "starting_structure": "a calculated one from the Alexandria database"}, "ground_state": {"method": "r²SCAN", "program": "our DFT code", "energy_above_hull_meV_per_atom": 88, "magnetic_order": "none"}, "notes_on_the_results": {"notes": ["Within 1.5 eV of the Fermi level the density of states, per eV and atom and averaged over about 0.1 eV, is highest (1.06) at +0.40 eV. Within 1.5 eV of the Fermi level it is lowest (0.15) at −0.35 eV."]}, "run_times": {"this_property": ["Our DFT code, r²SCAN single point with density of states (4 atoms, 640 k-points, 3,528-point k-mesh for the density of states): 16 s on 4 vCPUs (AMD EPYC)."]}}